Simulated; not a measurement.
{"formula": "MnNi5Sb", "space_group": "P4/mmm", "property": "magnetocrystalline anisotropy and orbital moments", "method": {"name": "r²SCAN with spin–orbit coupling, in the projected form, by second variation, summed by tetrahedra", "program": "dft", "known_error": "On 20 ferromagnetic metals in our tests, given their measured structures and orders, it had the measured easy direction for 16 and the anisotropy constant within a factor of two for 10, but another order can reverse its sign. r²SCAN has no unique form for spins that can tilt. On 60 random magnets with small cells, in the DFT code but with smearing, older PAW data and coarser k-meshes, the spin–orbit part in its multicollinear form, which we trust less, differed from the projected form's by a median of 21%, and had the other sign for 6. In the projected form, second variation came within 10% of self-consistent runs for 56 of the 58 of those that had both."}, "notes": ["The anisotropy is for 0 K, and includes the dipolar energy. We haven't tested the orbital moments against measurements.", "An element's sites are numbered as they come in the structure.", "The remaining notes are on the crystal's structure and ground state.", "r²SCAN can give a metal moments that are too large, or that the real one lacks, and can choose the wrong order."], "caution": "Some of these results are doubtful; see the notes after them.", "values": {"anisotropy_constant_MJ_per_m3": -0.013, "anisotropy_energy_meV_per_magnetic_atom": -0.0036, "easy_plane_at_right_angles_to": "c", "direction_is_clear_of_the_k_point_error": false, "spin_magnetisation_T": 0.71, "orbital_moments_μB": {"spins along c": {"Mn": 0.015, "Ni1": 0.032, "Ni2": 0.02, "Sb": 0.005}, "spins along a": {"Mn": 0.012, "Ni1": 0.042, "Ni2": 0.018, "Sb": 0.002}}}, "structure": {"cell": {"a": 3.565, "c": 7.191}, "sites": [["Mn", "1a", 0, 0, 0], ["Ni", "1c", 0.5, 0.5, 0], ["Ni", "4i", 0, 0.5, 0.2443], ["Sb", "1d", 0.5, 0.5, 0.5]], "relaxed_in": "r²SCAN", "starting_structure": "a calculated one from the Alexandria database"}, "ground_state": {"method": "r²SCAN", "program": "dft", "energy_above_hull_meV_per_atom": 98, "magnetic_order": "ferromagnetic"}, "notes_on_the_results": {"notes": ["Spin–orbit coupling is added to the collinear state by second variation. In r²SCAN the spin moments within atomic spheres are Mn 3.60, Ni1 0.73, Ni2 0.38, Sb −0.05 μB. The magnetic atoms are taken to be those of Mn and Ni1.", "The spins come out lying in the plane at right angles to c. Along c they cost 0.0036 meV per magnetic atom more, so K = −0.0128 MJ/m³, to within about 0.0231 from the k-points and how they are summed. K is too near its error, so which direction is easier isn't settled.", "In meV per magnetic atom, the energy along a less that along c is made of +0.054 from spin–orbit coupling in second variation with smearing, −0.008 from removing the smearing and −0.049 from the dipolar fields between the atoms (without a sample's shape). Half the change in each element's spin–orbit energy is Mn −0.005, Ni +0.035, Sb +0.028. That splits what two elements cause together equally between them, and would add up to the first part if second order were exact.", "Orbital moments are means over a site's atoms, projected on orthogonalised (Löwdin) atomic orbitals, in second variation, and positive where parallel to the atom's spin.", "The anisotropy field 2|K|/M would be 0.045 T, but no field, magnetic hardness or energy product is given as a value, since K's sign isn't settled.", "The dipolar part is summed over the spin density of the run without spin–orbit coupling. It leaves out each atom's field on itself, taking an atom to be all the points that lie nearest to it.", "In its projected form, r²SCAN sees the spin density only along the direction that is being tested, so a tilt of the spins away from that direction has no exchange field.", "The finest k-mesh has 3,456 points. The directions' energies are summed on it by tetrahedra, which have no smearing but converge more slowly with the k-mesh. The density, the spin and orbital moments and the elements' shares have a Gaussian smearing of 0.1 eV. The PAW data and the cutoff, of 528 eV, are the defaults of the DFT code."]}, "run_times": {"this_property": ["r²SCAN single point (7 atoms, 432 k-points, spin-polarised): 18 s on 4 vCPUs (Intel Xeon).", "NumPy and SciPy, dipolar sum over the spin density: 4 s on 4 vCPUs (Intel Xeon).", "r²SCAN single point with force-theorem magnetic anisotropy, continued from the converged state (7 atoms, 432 k-points, 3,456-point k-mesh for the non-self-consistent bands, spin-polarised): 2.3 min on 4 vCPUs (Intel Xeon).", "Together these used 11 vCPU-minutes."]}}